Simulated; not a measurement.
{"formula": "RbHgF3", "space_group": "Pm-3m", "property": "Bader charges", "method": {"name": "r²SCAN, with Bader's analysis of the density", "program": "our DFT code", "known_error": "In our tests on over 100 crystals, our DFT code's and VASP's mean charges of an element differed by 0.01 e in the median, and by about 0.3 e at most, in perchlorates, where our DFT code's match a calculation with all the electrons."}, "notes": ["A Bader charge is not an oxidation state: in a salt it's usually smaller, and in an alloy it also counts how the atoms share the space.", "Our own script averages the atoms' charges, and gives any maximum of the density on a bond between two like atoms of a non-metal or metalloid to those atoms.", "The values leave out spin–orbit coupling.", "The remaining notes are on the crystal's structure and ground state.", "A real form can lie above another if it is made at high pressure or temperature. DFT can also misrank two forms, as r²SCAN puts rutile above anatase, and hcp Co above bcc.", "The gap of a halide in r²SCAN is typically 25 to 35% too narrow, by our tests.", "With spin–orbit coupling a gap in r²SCAN is usually too narrow, so it needn't be nearer the real one than the gap without."], "caution": "The crystal's structure or ground state is in some doubt; see the notes after the results.", "structure": {"cell": {"a": 4.539}, "sites": [["Rb", "1a", 0, 0, 0], ["Hg", "1b", 0.5, 0.5, 0.5], ["F", "3c", 0, 0.5, 0.5]], "relaxed_in": "r²SCAN", "starting_structure": "a measured one from the Crystallography Open Database"}, "values": {"mean_charges_e": {"Rb": 0.92, "Hg": 1.32, "F": -0.75}, "mean_basin_volumes_Å3": {"Rb": 27.4, "Hg": 17.5, "F": 16.2}}, "ground_state": {"method": "r²SCAN", "program": "our DFT code", "energy_above_hull_meV_per_atom": 11, "magnetic_order": "none"}, "notes_on_the_results": {"notes": ["The remaining notes are on the crystal's structure and ground state.", "The crystal lies 11 meV per atom above another structure of this formula, one built by analogy with a form of KCdF₃, in space group Pnma."]}, "run_times": {"this_property": ["Our DFT code, r²SCAN single point with Bader charges (5 atoms, 500 k-points): 3 s on 4 vCPUs (AMD EPYC)."]}}